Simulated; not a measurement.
{"formula": "BaZnO2", "space_group": "Pnma", "property": "Bader charges", "method": {"name": "r²SCAN, with Bader's analysis of the density", "program": "our DFT code", "known_error": "In our tests on over 100 crystals, our DFT code's and VASP's mean charges of an element differed by 0.01 e in the median, and by about 0.3 e at most, in perchlorates, where our DFT code's match a calculation with all the electrons."}, "notes": ["A Bader charge is not an oxidation state: in a salt it's usually smaller, and in an alloy it also counts how the atoms share the space.", "Our own script averages the atoms' charges, and gives any maximum of the density on a bond between two like atoms of a non-metal or metalloid to those atoms.", "The remaining notes are on the crystal's structure and ground state.", "The gap in r²SCAN is typically 20 to 30% too narrow, by our tests."], "caution": "The crystal's structure or ground state is in some doubt; see the notes after the results.", "structure": {"cell": {"a": 6.021, "b": 3.486, "c": 12.434}, "sites": [["Ba", "4c", 0.0722, 0.25, 0.1576], ["Zn", "4c", 0.3946, 0.25, 0.9286], ["O", "4c", 0.2012, 0.25, 0.5129], ["O", "4c", 0.2497, 0.25, 0.7954]], "relaxed_in": "r²SCAN", "starting_structure": "a calculated one from the Alexandria database"}, "values": {"mean_charges_e": {"Ba": 1.54, "Zn": 1.18, "O": -1.36}, "mean_basin_volumes_Å3": {"Ba": 23.6, "Zn": 11.9, "O": 14.9}}, "ground_state": {"method": "r²SCAN", "program": "our DFT code", "energy_above_hull_meV_per_atom": 42, "magnetic_order": "none"}, "notes_on_the_results": {"notes": ["The remaining notes are on the crystal's structure and ground state.", "The crystal lies 42 meV per atom above another structure of this formula, a measured one (COD 1540010) in space group P3_121."]}, "run_times": {"this_property": ["Our DFT code, r²SCAN single point with Bader charges (16 atoms, 162 k-points): 37 s on 4 vCPUs (AMD EPYC)."]}}